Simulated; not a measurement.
{"subject": "A step of wet etching: the Si–H bond of Si(OH)₃–H, attacked in water by OH⁻ with N(CH₃)₄⁺, with 3 further water molecules", "context": "The molecule can be a dissolved product of etching. The etchant is met in concentrated TMAH. Clusters and etchants are crossed systematically, so this needn't be a workable etch, and one step's rate isn't a film's etch rate.", "cluster_smiles": "O[Si:1](O)(O)[H:2]", "etchant_smiles": "[OH-:3].C[N+](C)(C)C", "numbered_atoms": "1 is the centre, 2 leaves it, and 3 or an atom like it attacks. Protons on N, O, S and halogens are free to move, so the names are of the starting forms.", "total_charge": 0, "method": {"search": "A learned potential (OrbMol-v2), with a correction for the solvent that we fitted to DFT, searched at random for the complexes, intermediates and saddles, with protons passing directly or by way of the other molecules. It kept only paths on which the named etchant breaks the named bond, though a water may bind the centre too, and which leave the cluster's other bonds whole. So an attack by another of the molecules, on another bond or on a capping group may be faster. Most of that search ran on a quicker network that we taught to copy the potential, which then refined the lowest. All structures are closed shells, so no path by way of radicals, or of the solid's own electrons and holes, was searched.", "structures_and_vibrations": "B3LYP-D4 in PySCF, in a C-PCM continuum of water with SMD's radii (but at least 2 Å for metals), then converged the lowest candidates, followed each saddle downhill to both its ends by relaxations in short steps, and gave the vibrations, by differences of its forces. Its basis is def2-SVP on H to F, and def2-TZVP on heavier atoms without the main groups' f functions, with diffuse functions on N, chalcogens and halogens. Every structure, vibration and energy here is from DFT or beyond. ", "energies": "Final energies are single points by PySCF, in the def2-TZVPD basis with density fitting, in SMD's continuum of water at 25 °C, with SMD18's radii for Br and I and at least 2 Å for each metal. Elements past Kr have def2's scalar-relativistic core potentials, and there is no other relativity, no spin–orbit coupling and no counterpoise correction. The second continuum is C-PCM, with 1.2 times the van der Waals radii (1.32 Å for H, and at least 2.4 Å for metals) and no surface tensions. The values in a vacuum are on the same structures. There most ions with two or more negative charges don't bind their last electrons, which only the basis holds in. CCSD(T) is a composite estimate of its basis limit in a vacuum, with ωB97M-V's solvation energy added: Hartree–Fock in quadruple zeta, MP2's correlation extrapolated from triple and quadruple zeta (both by PySCF), and Psi4's DLPNO-CCSD(T) less its local MP2 in triple zeta, with its normal cut-offs, but for a tight one on pairs and looser ones on triples. The bases are jun-cc-pV(n+d)Z for H, B to F and Al to Cl, cc-pwCVnZ for the d block, and aug-cc-pwCVnZ less its highest diffuse shell for the heavier p block, with core potentials from Cu on. The d block's outer cores and the heavier p block's d shells are correlated, and other cores are frozen. On 14 small reactions of ours, the local approximation was 0.014 eV (0.6% of their mean size) from canonical CCSD(T) on average, and at most 0.04 eV (3%), and bound every complex a little too weakly.", "charges_and_bond_orders": "Charges, Wiberg's bond orders (both in intrinsic atomic orbitals) and frontier levels are ωB97M-V's in SMD. Atoms are numbered by their lines in that point's own structure, and angles are in degrees.", "free_energies": "A free energy adds to each method's energy the zero-point and thermal terms of a rigid rotor and harmonic oscillator, with Grimme's free-rotor entropy for soft modes, at 1 mol/L. Each state is the lowest arrangement that was found for it, with no symmetry number or entropy of conformers, so values are for one bond. Changes of conformer and of hydrogen bonds, the moves of protons away from an intermediate's centre or within the reactants' and products' complexes, and a metal's uptake of water are all taken to be fast.", "barriers_and_rates": "The barrier is the largest rise in free energy along the path, from the separate reactants, their complex, or any intermediate that is reached before that rise's top. B3LYP-D4, with estimated thermal terms, judges which minima off the path are so reached. But where such a minimum seemed deep enough to raise the barrier, and its way in lay within about 30 kJ/mol of that top, ωB97M-V at 25 °C settles it for all methods. Every method's barrier is along the path that is lowest by ωB97M-V, which needn't be its own lowest. Rates are Eyring's, with no tunnelling or recrossing. The continuum is that of pure water at 25 °C at every temperature, which is a rough stand-in for a hot or concentrated bath, and its own entropy is counted in the energy. Bringing molecules together costs a gas's entropy here, so a barrier from the separate reactants probably grows too fast with temperature, by roughly 15 kJ/mol in 100 K, and these rates give no reliable activation energy."}, "known_errors": "These calculations missed their check against measurements, in every method. On 31 measured rates of molecules in water, ωB97M-V's barriers are 13 kJ/mol (17%) off on average, which is over a hundredfold in rate. It orders 49 of 53 clearly different pairs of molecules' rates rightly, but its differences are about as far off as the measured ones are large. Against 19 etch rates of Si, Ge and their compounds, each taken as one site's barrier, it's 27 kJ/mol (30%) off, and orders only 16 of 21 clear pairs rightly, so it doesn't predict selectivities. Its 22 activation energies are 30 kJ/mol (51%) too low on average. No molecule tested an oxidation, fluoride's attack on Si, or any bond of Si or Ge but Si–O, and nothing tested HfO₂, ZrO₂, a low-k film or any III–V compound but AlN. For Si–Si and Si–H bonds, ωB97M-V's barriers are 4 kJ/mol (5%) off on average against five etch rates of silicon, in baths with no oxidant. Water's own path also runs in such a bath, so a barrier above water's doesn't mean that this etchant slows the step. In our own tests, three new searches in place of the one, with an earlier and less thorough way of following them up, moved 102 barriers by 4 kJ/mol (6%) on average, 13 of them by over 10, and by at most 26. Converging and vibrating the structures again in a triple-zeta basis on every atom moved 21 smaller cases' barriers by 1.2 kJ/mol (1.4%) on average, and by at most 4. The forces leave out the grid's response. Adding it, on a finer grid, moved 34 structures' free energies by 0.3 kJ/mol on average (0.4% of a typical barrier), and by at most 3.", "separate_reactants": {"about": "The zero of every level is the cluster alone at 1 mol/L, and the etchant together with its waters at 1 mol/L, each in the continuum. That leaves out the coming together of C₄H₁₂N⁺ and OH⁻ from a dilute bath, whose free energy is +6 kJ/mol by ωB97M-V at 1 mol/L, from three waters round each.", "cluster": {"centre": "Si2", "centre's_charge": 1.71, "centre's_neighbours": [{"atoms": "Si2–H6", "group": "H, which leaves", "length_ang": 1.467, "bond_order": 0.85, "charge": -0.22}, {"atoms": "Si2–O1", "group": "OH", "length_ang": 1.639, "bond_order": 0.76, "charge": -0.92, "hydrogen_bonds_accepted": 0, "angle_from_the_leaving_atom": 106}, {"atoms": "Si2–O3", "group": "OH", "length_ang": 1.643, "bond_order": 0.76, "charge": -0.92, "hydrogen_bonds_accepted": 0, "angle_from_the_leaving_atom": 105}, {"atoms": "Si2–O4", "group": "OH", "length_ang": 1.646, "bond_order": 0.74, "charge": -0.92, "hydrogen_bonds_accepted": 0, "angle_from_the_leaving_atom": 114}], "highest_filled_eV": -11.606, "lowest_empty_eV": 0.813}, "etchant_with_its_waters": {"molecules": "C₄H₁₂N⁺ + OH⁻ + 3 H₂O", "highest_filled_eV": -9.823}}, "mechanism": "associative: the centre takes a new group, and the bond breaks afterwards", "lowest_path_found": [{"point": "the reactants' complex", "molecules": "C₄H₁₂N⁺ + SiH₃O₃⁻ + 4 H₂O", "free_energy_at_25_C_kJ_per_mol": {"ωB97M-V": -19.2, "PBE0-D3(BJ)": -21.7, "r²SCAN-D4": -25.7, "LC-ωPBE-D3(BJ)": -14.4, "ωB97M-V in C-PCM": -27.1}, "energy_without_thermal_terms_by_ωB97M-V_kJ_per_mol": -89.2, "centre": "Si2", "centre's_charge": 1.63, "centre's_neighbours": [{"atoms": "Si2–H5", "group": "H, which leaves", "length_ang": 1.491, "bond_order": 0.8, "charge": -0.27}, {"atoms": "Si2–O1", "group": "OH", "length_ang": 1.663, "bond_order": 0.7, "charge": -0.96, "hydrogen_bonds_accepted": 0, "angle_from_the_leaving_atom": 106}, {"atoms": "Si2–O3", "group": "O", "length_ang": 1.594, "bond_order": 0.95, "charge": -1.08, "hydrogen_bonds_accepted": 2, "angle_from_the_leaving_atom": 112}, {"atoms": "Si2–O4", "group": "OH", "length_ang": 1.659, "bond_order": 0.72, "charge": -0.96, "hydrogen_bonds_accepted": 0, "angle_from_the_leaving_atom": 105}]}, {"point": "saddle 1", "what": "Between the two ends of its descents, Si2–O13 forms.", "unstable_mode_per_cm": "161i", "that_mode_mostly_changes": ["Si2–O13"], "free_energy_at_25_C_kJ_per_mol": {"ωB97M-V": 28.9, "PBE0-D3(BJ)": 31.7, "r²SCAN-D4": 25.6, "LC-ωPBE-D3(BJ)": 35.2, "ωB97M-V in C-PCM": 19.7}, "energy_without_thermal_terms_by_ωB97M-V_kJ_per_mol": -40.7, "centre": "Si2", "centre's_charge": 1.64, "centre's_neighbours": [{"atoms": "Si2–H5", "group": "H, which leaves", "length_ang": 1.47, "bond_order": 0.82, "charge": -0.24}, {"atoms": "Si2–O1", "group": "OH", "length_ang": 1.663, "bond_order": 0.71, "charge": -0.93, "hydrogen_bonds_accepted": 0, "angle_from_the_leaving_atom": 118}, {"atoms": "Si2–O3", "group": "OH", "length_ang": 1.684, "bond_order": 0.68, "charge": -0.94, "hydrogen_bonds_accepted": 0, "angle_from_the_leaving_atom": 98}, {"atoms": "Si2–O4", "group": "OH", "length_ang": 1.653, "bond_order": 0.74, "charge": -0.93, "hydrogen_bonds_accepted": 0, "angle_from_the_leaving_atom": 117}, {"atoms": "Si2–O13", "group": "OH", "length_ang": 2.411, "bond_order": 0.2, "charge": -0.91, "hydrogen_bonds_accepted": 2, "angle_from_the_leaving_atom": 78}]}, {"point": "intermediate 1", "what": "an adduct", "molecules": "SiH₅O₄⁻ + C₄H₁₂N⁺ + 3 H₂O", "free_energy_at_25_C_kJ_per_mol": {"ωB97M-V": 4.3, "PBE0-D3(BJ)": 9.2, "r²SCAN-D4": 5.7, "LC-ωPBE-D3(BJ)": 10.5, "ωB97M-V in C-PCM": -3.9}, "energy_without_thermal_terms_by_ωB97M-V_kJ_per_mol": -75.9, "centre": "Si2", "centre's_charge": 1.63, "centre's_neighbours": [{"atoms": "Si2–H5", "group": "H, which leaves", "length_ang": 1.545, "bond_order": 0.74, "charge": -0.34}, {"atoms": "Si2–O1", "group": "OH", "length_ang": 1.759, "bond_order": 0.55, "charge": -0.91, "hydrogen_bonds_accepted": 1, "angle_from_the_leaving_atom": 178}, {"atoms": "Si2–O3", "group": "OH", "length_ang": 1.721, "bond_order": 0.63, "charge": -0.89, "hydrogen_bonds_accepted": 1, "angle_from_the_leaving_atom": 91}, {"atoms": "Si2–O4", "group": "OH", "length_ang": 1.714, "bond_order": 0.64, "charge": -0.89, "hydrogen_bonds_accepted": 1, "angle_from_the_leaving_atom": 90}, {"atoms": "Si2–O13", "group": "OH", "length_ang": 1.709, "bond_order": 0.67, "charge": -0.94, "hydrogen_bonds_accepted": 0, "angle_from_the_leaving_atom": 91}]}, {"point": "saddle 2", "what": "Between the two ends of its descents, Si2–H5 breaks and H16 moves from O3 to H5.", "unstable_mode_per_cm": "366i", "that_mode_mostly_changes": ["Si2–H5"], "free_energy_at_25_C_kJ_per_mol": {"ωB97M-V": 32.2, "PBE0-D3(BJ)": 34.7, "r²SCAN-D4": 29.2, "LC-ωPBE-D3(BJ)": 41.1, "ωB97M-V in C-PCM": 24.6}, "energy_without_thermal_terms_by_ωB97M-V_kJ_per_mol": -28.4, "centre": "Si2", "centre's_charge": 1.84, "centre's_neighbours": [{"atoms": "Si2–H5", "group": "H, which leaves", "length_ang": 2.308, "bond_order": 0.22, "charge": -0.55}, {"atoms": "Si2–O1", "group": "OH", "length_ang": 1.672, "bond_order": 0.67, "charge": -0.9, "hydrogen_bonds_accepted": 1, "angle_from_the_leaving_atom": 177}, {"atoms": "Si2–O3", "group": "OH", "length_ang": 1.655, "bond_order": 0.72, "charge": -0.93, "hydrogen_bonds_accepted": 0, "angle_from_the_leaving_atom": 78}, {"atoms": "Si2–O4", "group": "OH", "length_ang": 1.655, "bond_order": 0.72, "charge": -0.93, "hydrogen_bonds_accepted": 0, "angle_from_the_leaving_atom": 77}, {"atoms": "Si2–O13", "group": "OH", "length_ang": 1.646, "bond_order": 0.72, "charge": -0.89, "hydrogen_bonds_accepted": 1, "angle_from_the_leaving_atom": 85}], "other_imaginary_modes_counted_as_real_per_cm": ["11i"]}, {"point": "the products' complex", "molecules": "SiH₃O₄⁻ + C₄H₁₂N⁺ + H₂ + 3 H₂O", "free_energy_at_25_C_kJ_per_mol": {"ωB97M-V": -100.1, "PBE0-D3(BJ)": -92.8, "r²SCAN-D4": -104.7, "LC-ωPBE-D3(BJ)": -94.0, "ωB97M-V in C-PCM": -104.9}, "energy_without_thermal_terms_by_ωB97M-V_kJ_per_mol": -142.9, "centre": "Si2", "centre's_charge": 1.88, "centre's_neighbours": [{"atoms": "Si2–H5", "group": "H₂, which leaves", "length_ang": 4.478, "bond_order": 0, "charge": 0.01}, {"atoms": "Si2–O1", "group": "OH", "length_ang": 1.665, "bond_order": 0.69, "charge": -0.94, "hydrogen_bonds_accepted": 0}, {"atoms": "Si2–O3", "group": "O", "length_ang": 1.583, "bond_order": 0.96, "charge": -1.08, "hydrogen_bonds_accepted": 2}, {"atoms": "Si2–O4", "group": "OH", "length_ang": 1.653, "bond_order": 0.72, "charge": -0.95, "hydrogen_bonds_accepted": 0}, {"atoms": "Si2–O6", "group": "OH", "length_ang": 1.665, "bond_order": 0.69, "charge": -0.93, "hydrogen_bonds_accepted": 0}]}], "barrier": {"at_25_C_kJ_per_mol": {"ωB97M-V": 51.3, "PBE0-D3(BJ)": 56.4, "r²SCAN-D4": 54.9, "LC-ωPBE-D3(BJ)": 55.6, "ωB97M-V in C-PCM": 51.7}, "range_over_the_methods_kJ_per_mol": 5.1, "that_range_as_percent_of_ωB97M-V's_barrier": 10, "by_ωB97M-V_it_runs": "from the reactants' complex to saddle 2", "its_parts_by_ωB97M-V_kJ_per_mol": {"energy_in_a_vacuum": 78.2, "the_continuum": -17.5, "zero_point_energy": -10.3, "thermal_enthalpy": -1.0, "minus_T_times_entropy": 1.9}, "the_same_rise_by_the_structures'_B3LYP-D4_kJ_per_mol": 82.6}, "rates": [{"celsius": 25, "barrier_by_ωB97M-V_kJ_per_mol": 51.3, "log10_of_the_rate_per_second_with_1_mol_per_L_of_etchant_with_its_parts_together": {"ωB97M-V": 3.8, "PBE0-D3(BJ)": 2.9, "r²SCAN-D4": 3.2, "LC-ωPBE-D3(BJ)": 3.1, "ωB97M-V in C-PCM": 3.7}}, {"celsius": 80, "barrier_by_ωB97M-V_kJ_per_mol": 51.5, "log10_of_the_rate_per_second_with_1_mol_per_L_of_etchant_with_its_parts_together": {"ωB97M-V": 5.2, "PBE0-D3(BJ)": 4.5, "r²SCAN-D4": 4.7, "LC-ωPBE-D3(BJ)": 4.6, "ωB97M-V in C-PCM": 5.2}}], "another_path": {"mechanism": "associative: the centre takes a new group, and the bond breaks afterwards", "points": ["the reactants' complex", "saddle 1", "intermediate 1", {"point": "saddle 3", "what": "Between the two ends of its descents, Si2–H5 breaks.", "unstable_mode_per_cm": "382i", "that_mode_mostly_changes": ["Si2–H5"], "free_energy_at_25_C_kJ_per_mol": {"ωB97M-V": 34.6, "PBE0-D3(BJ)": 36.6, "r²SCAN-D4": 31.0, "LC-ωPBE-D3(BJ)": 43.6, "ωB97M-V in C-PCM": 27.2}, "energy_without_thermal_terms_by_ωB97M-V_kJ_per_mol": -31.5, "centre": "Si2", "centre's_charge": 1.82, "centre's_neighbours": [{"atoms": "Si2–H5", "group": "H, which leaves", "length_ang": 2.232, "bond_order": 0.25, "charge": -0.54}, {"atoms": "Si2–O1", "group": "OH", "length_ang": 1.66, "bond_order": 0.7, "charge": -0.96, "hydrogen_bonds_accepted": 0, "angle_from_the_leaving_atom": 174}, {"atoms": "Si2–O3", "group": "OH", "length_ang": 1.658, "bond_order": 0.72, "charge": -0.93, "hydrogen_bonds_accepted": 0, "angle_from_the_leaving_atom": 78}, {"atoms": "Si2–O4", "group": "OH", "length_ang": 1.662, "bond_order": 0.7, "charge": -0.93, "hydrogen_bonds_accepted": 0, "angle_from_the_leaving_atom": 78}, {"atoms": "Si2–O13", "group": "OH", "length_ang": 1.661, "bond_order": 0.7, "charge": -0.89, "hydrogen_bonds_accepted": 1, "angle_from_the_leaving_atom": 84}]}, {"point": "intermediate 2", "what": "an intermediate with the bond broken and a new group on the centre", "molecules": "SiH₄O₄ + C₄H₁₂N⁺ + H⁻ + 3 H₂O", "free_energy_at_25_C_kJ_per_mol": {"ωB97M-V": -0.4, "PBE0-D3(BJ)": -6.7, "r²SCAN-D4": -14.5, "LC-ωPBE-D3(BJ)": 5.5, "ωB97M-V in C-PCM": -11.8}, "energy_without_thermal_terms_by_ωB97M-V_kJ_per_mol": -58.4, "centre": "Si2", "centre's_charge": 1.93, "centre's_neighbours": [{"atoms": "Si2–H5", "group": "H, which leaves", "length_ang": 4.25, "bond_order": 0, "charge": -0.53}, {"atoms": "Si2–O1", "group": "OH", "length_ang": 1.642, "bond_order": 0.73, "charge": -0.92, "hydrogen_bonds_accepted": 0, "angle_from_the_leaving_atom": 177}, {"atoms": "Si2–O3", "group": "OH", "length_ang": 1.635, "bond_order": 0.76, "charge": -0.95, "hydrogen_bonds_accepted": 0, "angle_from_the_leaving_atom": 73}, {"atoms": "Si2–O4", "group": "OH", "length_ang": 1.635, "bond_order": 0.76, "charge": -0.95, "hydrogen_bonds_accepted": 0, "angle_from_the_leaving_atom": 73}, {"atoms": "Si2–O13", "group": "OH", "length_ang": 1.632, "bond_order": 0.76, "charge": -0.95, "hydrogen_bonds_accepted": 0, "angle_from_the_leaving_atom": 74}]}, {"point": "saddle 4", "what": "Between the two ends of its descents, H18 moves from O6 to O12 and H32 moves from O12 to H5.", "unstable_mode_per_cm": "1122i", "that_mode_mostly_changes": ["H5–H32", "O12–H32"], "free_energy_at_25_C_kJ_per_mol": {"ωB97M-V": 3.8, "PBE0-D3(BJ)": -2.1, "r²SCAN-D4": -14.7, "LC-ωPBE-D3(BJ)": 10.6, "ωB97M-V in C-PCM": -11.2}, "energy_without_thermal_terms_by_ωB97M-V_kJ_per_mol": -48.5, "centre": "Si2", "centre's_charge": 1.93, "centre's_neighbours": [{"atoms": "Si2–H5", "group": "H, which leaves", "length_ang": 4.639, "bond_order": 0, "charge": -0.48}, {"atoms": "Si2–O1", "group": "OH", "length_ang": 1.636, "bond_order": 0.76, "charge": -0.95, "hydrogen_bonds_accepted": 0, "angle_from_the_leaving_atom": 67}, {"atoms": "Si2–O3", "group": "OH", "length_ang": 1.635, "bond_order": 0.75, "charge": -0.95, "hydrogen_bonds_accepted": 0, "angle_from_the_leaving_atom": 98}, {"atoms": "Si2–O4", "group": "OH", "length_ang": 1.644, "bond_order": 0.73, "charge": -0.92, "hydrogen_bonds_accepted": 0, "angle_from_the_leaving_atom": 158}, {"atoms": "Si2–O6", "group": "OH", "length_ang": 1.632, "bond_order": 0.77, "charge": -0.96, "hydrogen_bonds_accepted": 0, "angle_from_the_leaving_atom": 56}], "other_changing_bonds": [{"atoms": "H5–H32", "length_ang": 1.095, "bond_order": 0.44}, {"atoms": "O12–H32", "length_ang": 1.165, "bond_order": 0.47}]}, "the products' complex"], "barrier_at_25_C_kJ_per_mol": {"ωB97M-V": 53.8, "PBE0-D3(BJ)": 58.3, "r²SCAN-D4": 56.6, "LC-ωPBE-D3(BJ)": 58.1, "ωB97M-V in C-PCM": 54.3}}, "net_reaction": {"about": "That bond's reaction with the neutral reagent, between separate molecules in the continuum with no explicit water, each at 1 mol/L but for water, which is pure. Against eight measured equilibria, ωB97M-V's net reactions are 28 kJ/mol (109%) too favourable for the four in which HF replaces a borate's OH, and 6 (47%) off on average for the rest.", "smiles": "O + O[SiH](O)O >> O[Si](O)(O)O + [H][H]", "free_energy_at_25_C_kJ_per_mol": {"ωB97M-V": -88.4, "PBE0-D3(BJ)": -81.8, "r²SCAN-D4": -95.5, "LC-ωPBE-D3(BJ)": -84.6, "CCSD(T)": -87.6, "ωB97M-V in C-PCM": -95.7}, "energy_without_thermal_terms_by_ωB97M-V_kJ_per_mol": -77.0}, "starts_in_the_search": 8182, "doubts": ["Some of these results are doubtful; see the notes after them."], "series": ["Si–H, with OH or SiH₃ on the centre, in which what changes is the number of SiH₃ groups on the centre", "Si–H, with OH or GeH₃ on the centre, in which what changes is the number of GeH₃ groups on the centre", "Si–H, with H or OH on the centre, in which what changes is the number of OH groups on the centre", "Si–H, with OH or F on the centre, in which what changes is the number of F groups on the centre", "Si(OH)₃–H with each etchant"], "structures_ang": {"the separate cluster": ["O 0.189 -1.413 -0.868", "Si 0.120 0.157 -0.403", "O 1.232 0.567 0.734", "O -1.411 0.406 0.147", "H -0.138 -2.109 -0.278", "H 0.459 0.957 -1.584", "H 1.162 0.207 1.633", "H -1.613 1.229 0.619"], "the reactants' complex": ["O 1.348 2.309 0.810", "Si 1.724 1.071 1.854", "O 2.129 -0.287 1.123", "O 0.390 0.952 2.833", "H 2.812 1.578 2.739", "O 2.624 -0.423 -1.421", "C -0.786 0.916 -1.877", "N -1.671 0.001 -1.086", "C -2.229 0.742 0.092", "C -2.796 -0.480 -1.952", "C -0.871 -1.172 -0.604", "O 2.647 2.282 -1.628", "O -0.930 -1.466 2.938", "O 1.187 -2.630 1.707", "H 1.851 2.353 -0.039", "H 1.827 -0.773 -1.845", "H -0.097 0.093 2.869", "H 2.406 -0.391 -0.429", "H -1.387 1.761 -2.232", "H -0.375 0.355 -2.724", "H 0.020 1.266 -1.224", "H -1.395 1.073 0.721", "H -2.799 1.602 -0.277", "H -2.880 0.062 0.653", "H -3.429 -1.151 -1.359", "H -3.372 0.389 -2.291", "H -2.371 -1.015 -2.809", "H -1.528 -1.825 -0.019", "H -0.049 -0.801 0.017", "H -0.478 -1.706 -1.477", "H 2.696 1.290 -1.656", "H 3.568 2.582 -1.605", "H -0.194 -2.005 2.546", "H -1.005 -1.768 3.856", "H 1.595 -1.723 1.495", "H 1.818 -3.065 2.299"], "saddle 1": ["O -2.432 1.283 -0.342", "Si -2.318 0.678 -1.887", "O -3.746 -0.211 -1.965", "O -1.207 -0.523 -2.125", "H -2.573 1.595 -3.007", "O 1.432 0.463 -2.298", "C 0.410 0.030 1.408", "N 0.309 -1.461 1.518", "C 1.227 -2.095 0.517", "C 0.703 -1.888 2.900", "C -1.102 -1.891 1.244", "O 0.885 3.258 0.215", "O -0.395 2.130 -1.786", "O 3.120 1.659 -0.395", "H -1.682 1.880 -0.184", "H -3.848 -0.927 -1.320", "H -0.257 -0.281 -2.171", "H 0.753 1.237 -2.163", "H 1.442 0.326 1.623", "H 0.137 0.324 0.391", "H -0.279 0.481 2.132", "H 2.252 -1.768 0.730", "H 0.925 -1.771 -0.485", "H 1.145 -3.184 0.610", "H 0.625 -2.979 2.963", "H 1.735 -1.566 3.082", "H 0.022 -1.413 3.617", "H -1.155 -2.982 1.332", "H -1.368 -1.573 0.230", "H -1.759 -1.413 1.980", "H 0.350 2.841 -0.539", "H 0.419 3.006 1.025", "H -0.552 2.805 -2.460", "H 1.716 0.516 -3.222", "H 2.413 2.262 -0.071", "H 2.654 1.150 -1.095"], "intermediate 1": ["O -0.340 -1.675 -2.939", "Si -1.534 -0.680 -2.118", "O -0.491 0.686 -2.210", "O -1.400 -1.758 -0.792", "H -2.586 0.151 -1.349", "O 0.930 -2.921 0.171", "C 0.704 1.745 3.192", "N 0.069 0.907 2.124", "C -0.446 -0.365 2.729", "C 1.086 0.586 1.070", "C -1.068 1.663 1.506", "O 2.215 -1.817 -2.073", "O -2.624 -0.933 -3.409", "O 2.205 1.009 -2.124", "H -0.267 -1.458 -3.878", "H -0.892 1.465 -1.799", "H -1.964 -1.475 -0.059", "H 1.549 -2.569 -0.505", "H -0.049 1.966 3.957", "H 1.069 2.672 2.734", "H 1.537 1.181 3.627", "H 0.397 -0.905 3.174", "H -1.188 -0.110 3.495", "H -0.906 -0.965 1.936", "H 1.458 1.527 0.650", "H 1.903 0.022 1.534", "H 0.603 -0.012 0.291", "H -1.795 1.902 2.291", "H -1.530 1.033 0.737", "H -0.672 2.581 1.057", "H 1.280 -1.804 -2.415", "H 2.426 -0.861 -2.019", "H 0.069 -2.544 -0.122", "H -3.456 -0.460 -3.269", "H 1.220 0.907 -2.193", "H 2.488 1.307 -3.001"], "saddle 2": ["O 0.660 -0.038 -3.430", "Si -0.744 -0.425 -2.609", "O -1.625 -1.161 -3.801", "O -1.261 1.072 -2.129", "H -2.733 -0.877 -1.531", "O -2.026 -2.412 0.152", "C 0.396 1.816 3.101", "N 0.108 0.923 1.932", "C 0.368 -0.503 2.314", "C 0.994 1.300 0.783", "C -1.328 1.078 1.529", "O 3.054 0.561 -2.090", "O -0.077 -1.400 -1.462", "O 2.485 -1.704 -0.496", "H 0.560 0.536 -4.203", "H -2.507 -1.393 -3.463", "H -2.106 0.981 -1.656", "H -2.033 -1.944 1.002", "H 0.201 2.853 2.804", "H 1.448 1.691 3.384", "H -0.259 1.526 3.931", "H 1.421 -0.598 2.606", "H -0.288 -0.764 3.152", "H 0.154 -1.138 1.448", "H 0.770 0.637 -0.057", "H 0.790 2.342 0.512", "H 2.038 1.181 1.095", "H -1.526 0.418 0.678", "H -1.500 2.124 1.248", "H -1.960 0.801 2.382", "H 2.226 0.437 -2.601", "H 3.031 -0.200 -1.472", "H -2.464 -1.756 -0.511", "H -0.684 -1.814 -0.801", "H 1.569 -1.638 -0.857", "H 2.848 -2.514 -0.884"], "the products' complex": ["O -1.668 1.803 3.613", "Si -0.948 0.999 2.344", "O -2.070 0.472 1.360", "O 0.173 1.986 1.637", "H 2.932 -1.199 2.756", "O -0.054 -0.183 3.103", "C -0.261 -0.305 -1.628", "N 1.091 -0.907 -1.384", "C 1.998 0.129 -0.793", "C 1.666 -1.397 -2.678", "C 0.957 -2.055 -0.430", "O -2.891 1.811 -0.700", "O -0.558 3.188 -0.720", "O -2.442 -2.071 0.809", "H -1.074 2.193 4.271", "H -2.591 1.262 0.102", "H -0.084 2.446 0.800", "H 2.770 -1.308 2.020", "H -0.144 0.547 -2.306", "H -0.675 0.022 -0.668", "H -0.905 -1.069 -2.079", "H 2.096 0.953 -1.509", "H 1.552 0.491 0.140", "H 2.974 -0.331 -0.601", "H 2.656 -1.825 -2.479", "H 1.749 -0.546 -3.365", "H 0.996 -2.159 -3.092", "H 0.541 -1.678 0.511", "H 1.951 -2.487 -0.262", "H 0.284 -2.799 -0.871", "H -1.444 2.747 -0.813", "H -2.959 1.182 -1.432", "H -0.754 4.131 -0.610", "H 0.645 -0.605 2.582", "H -3.217 -2.333 1.327", "H -2.293 -1.104 1.044"], "saddle 3": ["O 0.491 -1.270 -3.389", "Si -0.872 -0.857 -2.537", "O -1.990 -1.447 -3.610", "O -0.682 0.790 -2.413", "H -2.798 -0.247 -1.586", "O -2.854 -1.351 0.533", "C 0.930 2.190 2.713", "N 0.375 1.270 1.669", "C 0.158 -0.089 2.264", "C 1.342 1.167 0.528", "C -0.932 1.811 1.170", "O 2.889 -0.758 -2.074", "O -0.652 -1.712 -1.130", "O 1.811 -2.357 -0.133", "H 1.356 -1.057 -2.973", "H -2.882 -1.250 -3.278", "H -1.436 1.174 -1.937", "H -2.966 -0.834 -0.349", "H 0.213 2.251 3.540", "H 1.079 3.179 2.262", "H 1.885 1.782 3.064", "H 1.123 -0.469 2.621", "H -0.550 0.004 3.095", "H -0.248 -0.746 1.488", "H 1.497 2.170 0.112", "H 2.285 0.758 0.907", "H 0.915 0.504 -0.230", "H -1.623 1.886 2.018", "H -1.330 1.124 0.415", "H -0.754 2.799 0.731", "H 2.640 -1.347 -1.318", "H 3.643 -1.193 -2.499", "H -3.470 -2.096 0.457", "H -1.359 -1.664 -0.449", "H 0.894 -2.144 -0.437", "H 1.874 -1.973 0.754"], "intermediate 2": ["O 2.387 -1.005 -2.938", "Si 0.839 -0.962 -2.392", "O -0.118 -1.718 -3.482", "O 0.411 0.606 -2.211", "H -3.103 -0.903 -0.804", "O -1.332 -2.085 0.437", "C 1.163 2.029 3.141", "N 1.067 1.076 1.988", "C 1.200 -0.331 2.489", "C 2.166 1.363 1.009", "C -0.261 1.243 1.311", "O -2.708 -2.094 -2.929", "O 0.917 -1.763 -0.973", "O -2.139 1.192 -1.665", "H 2.596 -0.525 -3.752", "H -1.083 -1.862 -3.272", "H -0.546 0.828 -2.036", "H -1.253 -1.632 1.291", "H 1.061 3.051 2.757", "H 2.139 1.896 3.622", "H 0.355 1.804 3.846", "H 1.142 -1.010 1.632", "H 2.168 -0.430 2.993", "H 0.381 -0.529 3.190", "H 2.079 0.658 0.175", "H 2.052 2.393 0.650", "H 3.128 1.239 1.520", "H -1.052 1.025 2.038", "H -0.312 0.546 0.470", "H -0.343 2.276 0.954", "H -2.901 -3.029 -2.758", "H -2.897 -1.626 -2.050", "H -2.072 -1.589 -0.049", "H 0.082 -1.872 -0.437", "H -2.655 1.400 -2.460", "H -2.557 0.340 -1.305"], "saddle 4": ["O -2.248 -0.966 -1.649", "Si -2.419 -2.174 -0.559", "O -1.016 -2.973 -0.301", "O -3.404 -3.314 -1.216", "H -1.243 1.854 1.422", "O -3.062 -1.618 0.835", "C 0.904 0.001 -0.883", "N 2.007 0.972 -0.587", "C 3.184 0.679 -1.467", "C 2.411 0.843 0.851", "C 1.525 2.368 -0.846", "O -1.416 -0.207 2.334", "O 0.394 -2.126 1.846", "O -2.307 1.580 -0.817", "H -2.272 -0.025 -1.323", "H -0.462 -2.700 0.478", "H -4.167 -3.006 -1.727", "H -2.478 -1.062 1.439", "H 0.603 0.124 -1.930", "H 0.065 0.221 -0.217", "H 1.275 -1.014 -0.706", "H 3.524 -0.343 -1.264", "H 3.979 1.399 -1.237", "H 2.870 0.777 -2.513", "H 2.755 -0.184 1.024", "H 3.218 1.557 1.052", "H 1.539 1.063 1.477", "H 1.230 2.444 -1.899", "H 2.342 3.065 -0.626", "H 0.666 2.564 -0.194", "H -1.697 -0.067 3.251", "H -1.322 0.859 1.874", "H 0.351 -2.773 2.566", "H -0.219 -1.389 2.122", "H -3.222 1.880 -0.699", "H -1.886 1.692 0.089"]}, "notes_on_the_results": {"doubts": ["The structures' own method gives a barrier 31 kJ/mol higher, so ωB97M-V's own saddle may lie elsewhere."]}, "run_times": ["search by a learned potential (OrbMol-v2) plus a model of solvation (36 atoms): 1,058 s on 32 vCPUs (AMD EPYC).", "convergence of saddles, with the descents to their ends, by B3LYP-D4 in C-PCM water, in PySCF, 4 runs (36 atoms): 879 to 1,352 s each on 16 vCPUs (AMD EPYC, Intel Xeon).", "relaxation of the lowest candidates by B3LYP-D4 in C-PCM water, in PySCF, 4 runs (36 atoms): 624 to 875 s each on 16 vCPUs (AMD EPYC, Intel Xeon).", "vibrations by B3LYP-D4 in C-PCM water, in PySCF, 8 runs (36 atoms): 885 to 1,185 s each on 32 vCPUs (AMD EPYC, Intel Xeon).", "search by a learned potential (OrbMol-v2) plus a model of solvation, 4 runs (2 to 9 atoms): 10 to 208 s each on 4 vCPUs (AMD EPYC).", "relaxation of the lowest candidates by B3LYP-D4 in C-PCM water, in PySCF, 4 runs (2 to 9 atoms): 12 to 57 s each on 4 vCPUs (AMD EPYC).", "vibrations by B3LYP-D4 in C-PCM water, in PySCF, 4 runs (2 to 9 atoms): 4 to 63 s each on 4 vCPUs (AMD EPYC).", "search by a learned potential (OrbMol-v2) plus a model of solvation (28 atoms): 2,044 s on 16 vCPUs (AMD EPYC).", "relaxation of the lowest candidates by B3LYP-D4 in C-PCM water, in PySCF (28 atoms): 419 s on 8 vCPUs (AMD EPYC).", "vibrations by B3LYP-D4 in C-PCM water, in PySCF (28 atoms): 659 s on 16 vCPUs (AMD EPYC).", "def2-TZVPD single points in PySCF, in four functionals in SMD water, and in ωB97M-V also in C-PCM and a vacuum, 8 runs (36 atoms): 1,070 to 1,436 s each on 8 vCPUs (AMD EPYC, Intel Xeon).", "def2-TZVPD single points in PySCF, in four functionals in SMD water, and in ωB97M-V also in C-PCM and a vacuum, 5 runs (2 to 28 atoms): 5 to 758 s each on 4 vCPUs (AMD EPYC, Intel Xeon)."]}